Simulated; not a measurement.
{"formula": "Zn5SeS4", "space_group": "I-4m2", "property": "lattice thermal conductivity", "of": {"temperature_K": 600}, "method": {"name": "the phonons' Boltzmann equation with three-phonon, four-phonon and isotope scattering, and wave-like tunnelling between branches, on forces from r²SCAN", "program": "The DFT code, phono3py 4.13 and FourPhonon 1.3, with our own scripts for the force constants", "known_error": "In our test of r²SCAN near 300 K on 7 crystals with such strongly damped phonons, it was typically a factor of 1.4 from the measured value, and mostly too low."}, "notes": ["Se and S are ordered here on sites with like surroundings, over which a real sample may mix them at random. The conductivity is the ordered model's. Scattering by disorder is left out, so the disordered alloy's may be several times lower, above all where it mixes unlike masses.", "The conductivity is a mean over directions, for the perfect lattice as it is at 0 K, whether or not that survives to this temperature.", "The force constants were fitted to the forces in 128 randomly displaced supercells, with Born charges found by perturbation theory with r²SCAN.", "The strongest bonds set the cubic forces' share, which says little of a loosely held atom.", "The carriers' medians are weighted by the heat that each mode carries, and that of the free path needn't be the product of the other two. These medians follow whichever modes still carry the heat, so more scattering can raise them.", "Branches are counted from the lowest at each wavevector.", "The phonons' mesh has 1,014 wavevectors, and a listed mode's share of the heat is that of all its equivalent wavevectors together. The modes nearest Γ also stand for the longer waves that the mesh misses, so their shares, and those of the lowest frequencies, depend on the mesh. The four-phonon rates are sampled at random, so the lifetime and share of a mode that is scattered mostly that way can be far off.", "Tunnelling between branches is in the conductivity, and is left out of the shares of the heat and of the medians.", "The grains' walls are taken to scatter every phonon. The values by axis within one grain have the bulk crystal's tunnelling.", "An element's sites are numbered in the order in which the structure lists them.", "Wavevectors q are in the reciprocal axes of the conventional cell.", "The remaining notes are on the crystal's structure and ground state.", "The gap in r²SCAN is typically 20 to 30% too narrow, by our tests."], "caution": "Some of these results are doubtful; see the notes after them.", "structure": {"cell": {"a": 3.851, "c": 27.201}, "sites": [["Zn", "2a", 0, 0, 0], ["Zn", "4e", 0, 0, 0.1957], ["Zn", "4e", 0, 0, 0.4022], ["Se", "2c", 0, 0.5, 0.25], ["S", "4f", 0, 0.5, 0.0489], ["S", "4f", 0, 0.5, 0.6468]], "relaxed_in": "r²SCAN", "starting_structure": "a calculated one from the Materials Project"}, "values": {"conductivity_W_per_m_K": 7.8, "conductivity_by_axis_W_per_m_K": {"a": 8.4, "b": 8.4, "c": 6.6}, "isotopically_pure_conductivity_W_per_m_K": 8.0, "conductivity_in_100_nm_grains_W_per_m_K": 3.9, "conductivity_by_axis_within_one_100_nm_grain_W_per_m_K": {"a": 4.5, "b": 4.5, "c": 2.9}, "frequency_below_which_heat_is_carried_in_100_nm_grains_cm-1": {"50%": 62, "90%": 131}, "percent_of_heat_by_the_lowest_three_branches_in_100_nm_grains": 54, "lattice_thermal_diffusivity_mm2_per_s": 3.9, "isochoric_heat_capacity_MJ_per_m3_K": 2.01, "heat_carriers": {"median_free_path_nm": 98, "median_speed_km_per_s": 2.7, "median_lifetime_ps": 33, "percent_of_heat_capacity_that_carries_half_the_heat": 0.57}, "frequency_below_which_heat_is_carried_cm-1": {"50%": 44, "90%": 97}, "percent_of_heat_by_frequency_cm-1": {"0 to 20": 19, "20 to 40": 24, "40 to 60": 27, "60 to 80": 14, "80 to 100": 6, "100 to 120": 3, "120 to 140": 3, "over 140": 4}, "percent_of_heat_by_branch": {"1": 27, "2": 23, "3": 23, "4": 5, "5": 5, "6": 3, "7 to 30": 14}, "modes_that_carry_the_most_heat": [{"branch": 2, "at": "q = (1/13, 0, 1/3)", "equivalent_wavevectors": 8, "frequency_cm-1": 20, "speed_km_per_s": 2.7, "lifetime_ps": 220, "percent_of_heat": 6.0}, {"branch": 3, "at": "q = (1/13, 0, 0)", "equivalent_wavevectors": 4, "frequency_cm-1": 36, "speed_km_per_s": 5.2, "lifetime_ps": 83, "percent_of_heat": 5.2}, {"branch": 1, "at": "q = (1/13, 0, 1/3)", "equivalent_wavevectors": 8, "frequency_cm-1": 19, "speed_km_per_s": 2.5, "lifetime_ps": 180, "percent_of_heat": 4.2}, {"branch": 3, "at": "q = (0, 0, 1/3)", "equivalent_wavevectors": 2, "frequency_cm-1": 20, "speed_km_per_s": 4.8, "lifetime_ps": 280, "percent_of_heat": 3.8}, {"branch": 3, "at": "q = (1/13, 0, 1/3)", "equivalent_wavevectors": 8, "frequency_cm-1": 44, "speed_km_per_s": 5.4, "lifetime_ps": 33, "percent_of_heat": 3.5}, {"branch": 1, "at": "q = (1/13, 1/13, 1/3)", "equivalent_wavevectors": 8, "frequency_cm-1": 26, "speed_km_per_s": 2.9, "lifetime_ps": 120, "percent_of_heat": 3.0}, {"branch": 2, "at": "q = (1/13, 0, 0)", "equivalent_wavevectors": 4, "frequency_cm-1": 23, "speed_km_per_s": 3.3, "lifetime_ps": 83, "percent_of_heat": 2.1}, {"branch": 3, "at": "q = (1/13, 1/13, 0)", "equivalent_wavevectors": 4, "frequency_cm-1": 45, "speed_km_per_s": 4.5, "lifetime_ps": 53, "percent_of_heat": 2.0}], "heat_capacity_weighted_anharmonic_linewidth_percent_of_frequency": 4.0, "cubic_forces_at_classical_thermal_displacements_percent_of_harmonic": 29, "four_phonon_percent_of_heat_carrying_phonons_scattering": 25, "tunnelling_percent_of_conductivity": 3}, "ground_state": {"method": "r²SCAN", "program": "dft", "energy_above_hull_meV_per_atom": 6, "magnetic_order": "none"}, "notes_on_the_results": {"notes": ["The conductivity would be 36% higher without four-phonon scattering, and 1% lower in the relaxation-time approximation.", "Our own correction for the longest sound waves, which phono3py's mesh samples poorly, gives 13% of the conductivity.", "Tunnelling isn't calculated again for the mean values without four-phonon scattering, with one isotope of each element and in grains, but is held at 0.25 W/(m K).", "By the fitted force constants, the lowest optical mode at Γ is 62 cm⁻¹, moving the atoms mostly perpendicular to c, with 64% of its kinetic energy on Zn (35% on Zn2 and 20% on Zn3), 24% on Se and 12% on S; and the lowest mode of the waves that double the cell, at the zone-boundary point q = (0, 0, 1), is 37 cm⁻¹, moving the atoms mostly perpendicular to c, with 58% of its kinetic energy on Zn (34% on Zn2 and 18% on Zn3), 28% on Se and 14% on S (11% on S2). Under 40 cm⁻¹ the fit can be off by tens of cm⁻¹, and can hide a weak instability.", "At 600 K its phonons are strongly damped. Heat then also shifts their frequencies, which is left out, and can change the value by a third or more.", "A separate calculation of its harmonic spectrum, by frozen waves, found no imaginary mode at its own wavevectors."]}, "run_times": {"this_property": ["Drawing of randomly displaced supercells: 2 s on 4 vCPUs (AMD EPYC).", "r²SCAN single point, 102 runs: from 7 s (40 atoms, 12 k-points) to 36 s (40 atoms, 18 k-points) on 16 vCPUs (AMD EPYC), summing to 24 min.", "r²SCAN single point, 30 runs: from 19 s (30 atoms, 12 k-points) to 36 s (50 atoms, 5 k-points) on 4 vCPUs (AMD EPYC), summing to 12 min.", "r²SCAN DFPT permittivity and Born charges with their ground state (10 atoms, 81 k-points, further k-points of its own for the field's response): 19 s on 16 vCPUs (AMD EPYC).", "phono3py and FourPhonon, phonon Boltzmann transport with three-phonon scattering and randomly sampled four-phonon processes, after a fit of force constants to given forces (10 atoms, 1,014 three-phonon q-points): 5.5 min on 16 vCPUs (AMD EPYC).", "Together these used 8.8 vCPU-hours."]}}